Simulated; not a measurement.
{"title": "H* + H* → H₂(g), at the two atoms of one dimer (Si–H and Si–H) on H-covered Ge(001)-2×1, with its top layer of Si", "sort": "recombinative desorption", "process": "epitaxy on Ge from the vapour, or its doping, pretreatment or contamination", "equation": "H* + H* → H₂(g)", "surface": "H-covered Ge(001)-2×1, with its top layer of Si: rows of dimers, eight to a cell. Each dangling bond bears H. The site is the two atoms of one dimer (Si and Si), which each bear H. In the equation, * marks a group on the surface.", "series": [{"series": "recombinative desorption, as the top layers change (reaction: H* + H* → H₂(g); crystal: Ge; face: (001)-2×1; cover of the other sites: H; site: the two atoms of one dimer)", "what_changes": "the top layers", "here": "with its top layer of Si, at the two atoms of one dimer (Si–H and Si–H)"}, {"series": "recombinative desorption, as the cover of the other sites changes (reaction: H* + H* → H₂(g); crystal: Ge; face: (001)-2×1; top layers: with its top layer of Si; at the two atoms of one dimer (Si–H and Si–H))", "what_changes": "the cover of the other sites", "here": "H"}, {"series": "recombinative desorption, as the reaction changes (crystal: Ge; face: (001)-2×1; cover of the other sites: H; site: the two atoms of one dimer; top layers: with its top layer of Si)", "what_changes": "the reaction", "here": "H* + H* → H₂(g), at the two atoms of one dimer (Si–H and Si–H)"}, {"series": "recombinative desorption, as the site changes (reaction: H* + H* → H₂(g); crystal: Ge; face: (001)-2×1; cover of the other sites: H; top layers: with its top layer of Si)", "what_changes": "the site", "here": "at the two atoms of one dimer (Si–H and Si–H)"}], "method": {"slab": "The slab has 7 atomic layers, and was built at the bulk's r²SCAN+rVV10 lattice constants. Its lowest two layers are held, as is the underside's ending of H. The top's reconstruction and cover were chosen, and weren't tested against others. For this record DFT relaxed all but the 64 held atoms of the slab's 160 (Ge₉₆Si₁₆H₄₈), in a periodic cell of 16.00 by 16.00 Å at 90° (2.56 nm²) that is 25 Å high.", "dft": "Plane-wave PAW DFT in our DFT code, with a cutoff of 510 eV (around which the plane waves fade out), the single k-point (0.25, 0.25), Gaussian smearing of 0.02 eV and a dipole correction. Each gas is one molecule in a box, at the same cutoff. Structures were converged on r²SCAN+rVV10's own forces, to 0.03 eV/Å unless a doubt says otherwise, by our optimiser, in which a learned potential only chooses the next point. Each energy is then a single point with a search for lower electronic states, magnetic ones included. The values in HSE06-D3(BJ), rev-vdW-DF2 and RPBE are such single points on r²SCAN+rVV10's structures, and not those methods' own minima or saddles. RPBE has no dispersion term, so can put a state that dispersion binds, as it does a large adsorbed molecule, far too high.", "search": "Paths were searched with the potential PET-MAD (PET-MAD-S 1.6, learned from r²SCAN without spin), with D3(BJ) added. From 3 choices of reacting atoms it relaxed 96 poses with the bonds half made, tried to climb from 3 of them to saddles, and drove the bonds from 10 other starts, and found 13 paths, repeats included. 4 of the lowest paths were then tried in DFT. The record gives one that runs downhill from the gas if there is one, and otherwise the lowest, preferring those without side reactions. Each saddle has a negative curvature in DFT, and was followed down on both sides. A lower path, or another reaction altogether, may exist.", "clusters": "A value “on a cluster” is the slab's in HSE06-D3(BJ), plus the named method's less HSE06-D3(BJ)'s on H14Ge7Si2, which is cut from each structure around the reacting atoms, with H on its 12 cut bonds. A gas is its own cluster. Those runs are our DFT code's, all-electron and scalar-relativistic, with the functionals in x2c-TZVPPall with added diffuse functions, and with no counterpoise correction. Whatever the cluster leaves out, such as most of a molecule's binding by dispersion, stays the hybrid's. As a test of the cut, the change from r²SCAN+rVV10 to HSE06-D3(BJ) in the barrier differs by 0.02 eV between cluster and slab, or 1% of that value.", "zero_point_terms": "They are harmonic, from the vibrations of 8 atoms at and around the reacting bonds, with all the others held. Each is for r²SCAN+rVV10's own states, and needn't suit a method whose value is between others."}, "known_errors": ["This sort of step missed our check against measurements. Against 6 measured barriers to the desorption of H₂ from Si, Ge and diamond, and of HCl and HBr from Ge, with zero-point terms added and the lowest of our mechanisms for each, r²SCAN+rVV10 was off by 0.33 eV on average (15% of their mean size), and too high in 4. On the same structures the error was 0.34 eV (15%) in HSE06-D3(BJ), 0.43 eV (19%) in rev-vdW-DF2, 0.49 eV (21%) in RPBE. Of 8 differences over 0.3 eV between those cases, r²SCAN+rVV10 had the right sign in 8, and was off by 0.63 eV (39%) on average. Most of the references rest on desorption peaks with an assumed prefactor, and are uncertain by about 15%. The largest misses, on diamond, are each for one mechanism. ", "In 94 random steps of this kind, a second search with two to four times the tries found a path more than 0.1 eV lower, or one with no barrier, in 6, where barriers averaged 1.0 eV. Six slower ones hadn't ended, and neither search can find a mechanism that wasn't among its routes.", "On our structures, mostly of non-metals, VASP's single points repeated 133 of r²SCAN+rVV10's barriers to 0.008 eV on average (1% of their mean size), and 159 reaction energies to 0.012 eV (1%). A finer k-mesh moved such values by under 0.01 eV on average (under 1%), and by 0.17 eV at most.", "Energies are electronic ones, extrapolated to no smearing, with no zero-point, thermal or entropy terms and no spin–orbit coupling. They hold for this slab and coverage, and the slab's size wasn't varied for this case."], "reacting_bonds": {"site_and_mechanism": "the two groups join and leave", "bonds_to_form": ["H159–H160"], "bonds_to_break": ["Si11–H159", "Si12–H160"], "pairs_that_the_search_drew_together": ["Si11–H160"]}, "outcome": "One saddle was found on the path.", "values": [{"quantity": "barrier", "definition": "The energy of the saddle less that of the surface before the step.", "eV": {"r²SCAN+rVV10": 2.64, "HSE06-D3(BJ)": 2.6, "rev-vdW-DF2": 2.42, "RPBE": 2.44, "ωB97M-V on a cluster": 2.84}, "agreement": "The slab's 3 methods with dispersion span 0.22 eV, or 8% of r²SCAN+rVV10's value.", "zero_point_term_to_add_eV": {"r²SCAN+rVV10": -0.1}}, {"quantity": "reverse barrier", "definition": "The energy of the saddle less that of the path's end.", "eV": {"r²SCAN+rVV10": 0.52, "HSE06-D3(BJ)": 0.55, "rev-vdW-DF2": 0.63, "RPBE": 0.69, "ωB97M-V on a cluster": 0.63}, "agreement": "The slab's 3 methods with dispersion span 0.11 eV, or 21% of r²SCAN+rVV10's value.", "zero_point_term_to_add_eV": {"r²SCAN+rVV10": 0.02}}, {"quantity": "reaction energy", "definition": "The energy of the products apart less that of the surface before the step. It's negative where the step releases energy. The surface after is the lowest of 3 relaxed forms.", "eV": {"r²SCAN+rVV10": 2.15, "HSE06-D3(BJ)": 2.12, "rev-vdW-DF2": 1.84, "RPBE": 1.75, "ωB97M-V on a cluster": 2.27}, "agreement": "The slab's 3 methods with dispersion agree on the sign, and span 0.31 eV, or 14% of r²SCAN+rVV10's value. RPBE, without dispersion, has the same sign as r²SCAN+rVV10.", "zero_point_term_to_add_eV": {"r²SCAN+rVV10": -0.15}}, {"quantity": "reaction energy before anything leaves", "definition": "The energy of the path's end less that of the surface before the step.", "eV": {"r²SCAN+rVV10": 2.11, "HSE06-D3(BJ)": 2.06, "rev-vdW-DF2": 1.79, "RPBE": 1.76, "ωB97M-V on a cluster": 2.21}, "agreement": "The slab's 3 methods with dispersion agree on the sign, and span 0.32 eV, or 15% of r²SCAN+rVV10's value. RPBE, without dispersion, has the same sign as r²SCAN+rVV10.", "zero_point_term_to_add_eV": {"r²SCAN+rVV10": -0.12}}, {"quantity": "desorption energy of what leaves", "definition": "The energy of the products apart less that of the path's end. It includes the surface's relaxation afterwards, and no barrier to it was searched for.", "eV": {"r²SCAN+rVV10": 0.04, "HSE06-D3(BJ)": 0.07, "rev-vdW-DF2": 0.05, "RPBE": -0.01, "ωB97M-V on a cluster": 0.07}, "agreement": "The slab's 3 methods with dispersion agree on the sign, and span 0.03 eV.", "zero_point_term_to_add_eV": {"r²SCAN+rVV10": -0.03}}], "rate_constants": {"about": "log₁₀ of rates in s⁻¹ over one saddle at one site, by harmonic transition-state theory. Each takes its method's energies, and r²SCAN+rVV10's quantum vibrations of the atoms that the zero-point terms cover, with those under 50 cm⁻¹ raised to that. The spread is that of the methods with dispersion. It isn't the whole error, since tunnelling, other paths, anharmonic motion and the other atoms' entropy are left out. None is given where a barrier is too low for the theory, or from a molecule that the method binds by under 3kT. They haven't been checked against measurements, and aren't rates of growth or etching.", "tables": [{"of": "From the surface before the step over the saddle.", "rates": [{"celsius": 300, "log10_per_second": {"r²SCAN+rVV10": -9.1, "HSE06-D3(BJ)": -8.8, "rev-vdW-DF2": -7.2, "RPBE": -7.4, "ωB97M-V on a cluster": -10.9}, "spread_in_decades": 3.7}, {"celsius": 400, "log10_per_second": {"r²SCAN+rVV10": -5.7, "HSE06-D3(BJ)": -5.5, "rev-vdW-DF2": -4.1, "RPBE": -4.3, "ωB97M-V on a cluster": -7.3}, "spread_in_decades": 3.2}, {"celsius": 500, "log10_per_second": {"r²SCAN+rVV10": -3.2, "HSE06-D3(BJ)": -3.0, "rev-vdW-DF2": -1.8, "RPBE": -2.0, "ωB97M-V on a cluster": -4.6}, "spread_in_decades": 2.8}]}]}, "states": {"about": "All of these are r²SCAN+rVV10's, unless a key names another method. An atom's number is its place in the cell, and a bonded neighbour is any atom within about 1.3 times the sum of the covalent radii, which at a saddle can be a mere contact. Energies count from the surface before the step, with any arriving gas far away. An imaginary wavenumber is from DFT's curvature along a direction that the optimiser's model gave, so its size is a lower limit. Stiff vibrations are the harmonic ones above 1300 cm⁻¹, of the atoms around the reacting bonds alone. Bader's charges are left out where their basins were doubtful, and on a slab with covalent bonds between like atoms, where their signs can mislead. Löwdin's are on another scale, and are too positive by the electrons that their orbitals miss, as their mean shows. A slab's gap and edges are those of the whole thin slab at its k-points, surface states and underside included, so they aren't the material's own. Those points omit Γ, so they can overstate even the slab's gap, and serve only to compare states. Where a molecule has no bound empty level, its LUMO is a state of its box. The dipole is the whole cell's, and is positive where its positive end is on top.", "in_order": [{"state": "the surface before the step", "is": "a minimum", "energy_eV": 0.0, "lengths_Å": {"H159–H160": 3.41, "Si11–H159": 1.49, "Si12–H160": 1.49, "Si11–H160": 3.23}, "stiff_vibrations_per_cm": [2150, 2158], "bonded_neighbours_Å": {"Si11": "H159 1.49, Si12 2.41, Ge23 2.42, Ge27 2.42", "Si12": "H160 1.49, Si11 2.41, Ge24 2.42, Ge28 2.42", "H159": "Si11 1.49", "H160": "Si12 1.49"}, "loewdin_charges_e": {"Si11": 0.19, "Si12": 0.19, "H159": -0.04, "H160": -0.04, "mean of all atoms": 0.03}, "gap_eV": {"r²SCAN+rVV10": 1.62, "HSE06-D3(BJ)": 2.03}, "band_edges_from_the_vacuum_eV": {"r²SCAN+rVV10": {"highest_filled": -5.11, "lowest_empty": -3.49}, "HSE06-D3(BJ)": {"highest_filled": -5.3, "lowest_empty": -3.27}}, "dipole_e_Å": 0.2}, {"state": "the path's start", "is": "a minimum", "energy_eV": 0.0, "lengths_Å": {"H159–H160": 3.41, "Si11–H159": 1.49, "Si12–H160": 1.49, "Si11–H160": 3.23}}, {"state": "the saddle", "is": "a saddle", "energy_eV": 2.64, "lengths_Å": {"H159–H160": 0.95, "Si11–H159": 1.7, "Si12–H160": 2.11, "Si11–H160": 1.76}, "angles_deg": {"Si11–H159–H160": 78, "Si12–H160–H159": 147}, "imaginary_wavenumber_per_cm": 786, "stiff_vibrations_per_cm": [1391, 1931], "bonded_neighbours_Å": {"Si11": "H159 1.70, H160 1.76, Ge27 2.42, Ge23 2.42, Si12 2.42", "Si12": "Si11 2.42, Ge28 2.46, Ge24 2.46", "H159": "H160 0.95, Si11 1.70", "H160": "H159 0.95, Si11 1.76"}, "loewdin_charges_e": {"Si11": 0.28, "Si12": -0.17, "H159": 0.05, "H160": 0.15, "mean of all atoms": 0.03}, "gap_eV": {"r²SCAN+rVV10": 1.45, "HSE06-D3(BJ)": 1.84}, "dipole_e_Å": 0.21}, {"state": "the path's end", "is": "a minimum", "energy_eV": 2.11, "lengths_Å": {"H159–H160": 0.74, "Si11–H159": 3.53, "Si12–H160": 4.45, "Si11–H160": 3.27}, "stiff_vibrations_per_cm": [4401], "bonded_neighbours_Å": {"Si11": "Si12 2.29, Ge23 2.39, Ge27 2.39", "Si12": "Si11 2.29, Ge28 2.45, Ge24 2.45", "H159": "H160 0.74", "H160": "H159 0.74"}, "loewdin_charges_e": {"Si11": 0.23, "Si12": -0.09, "H159": 0.04, "H160": 0.04, "mean of all atoms": 0.03}, "gap_eV": {"r²SCAN+rVV10": 1.14, "HSE06-D3(BJ)": 1.5}, "dipole_e_Å": 0.13}, {"state": "the surface after the step", "is": "a minimum", "bonded_neighbours_Å": {"Si11": "Si12 2.29, Ge23 2.39, Ge27 2.39", "Si12": "Si11 2.29, Ge28 2.44, Ge24 2.44"}, "loewdin_charges_e": {"Si11": 0.22, "Si12": -0.08, "mean of all atoms": 0.03}, "gap_eV": {"r²SCAN+rVV10": 1.11, "HSE06-D3(BJ)": 1.46}, "band_edges_from_the_vacuum_eV": {"r²SCAN+rVV10": {"highest_filled": -4.96, "lowest_empty": -3.85}, "HSE06-D3(BJ)": {"highest_filled": -5.11, "lowest_empty": -3.65}}, "dipole_e_Å": 0.12}, {"state": "the leaving gas", "is": "a molecule of H₂", "lengths_Å": {"H159–H160": 0.74}, "stiff_vibrations_per_cm": [4428], "bonded_neighbours_Å": {"H159": "H160 0.74", "H160": "H159 0.74"}, "loewdin_charges_e": {"H159": 0.04, "H160": 0.04, "mean of all atoms": 0.04}, "homo_lumo_gap_eV": {"r²SCAN+rVV10": 10.91, "HSE06-D3(BJ)": 11.49}}]}, "structures": {"about": "Positions in Å of the reacting groups and the atoms that hold them, with the vacuum along +z. The slab is periodic in its plane, so two bonded atoms may be printed a cell apart. The minima and saddles are r²SCAN+rVV10's.", "the path's start": "Si11 8.80 8.00 15.27; Si12 11.20 8.00 15.27; Ge23 8.14 6.00 14.08; Ge24 11.87 6.00 14.08; Ge27 8.13 10.00 14.08; Ge28 11.87 10.00 14.08; H159 8.30 8.00 16.68; H160 11.70 8.00 16.68", "the saddle": "Si11 8.98 8.00 14.96; Si12 11.33 8.00 15.53; Ge23 8.13 5.93 14.05; Ge24 11.86 6.06 14.12; Ge27 8.13 10.07 14.05; Ge28 11.86 9.94 14.12; H159 8.58 8.00 16.61; H160 9.53 8.00 16.63", "the path's end": "Si11 9.10 8.00 14.83; Si12 11.30 8.00 15.47; Ge23 8.12 5.95 14.09; Ge24 11.86 6.04 14.12; Ge27 8.12 10.06 14.09; Ge28 11.86 9.96 14.12; H159 6.71 8.39 17.40; H160 7.42 8.38 17.61"}, "run_times": ["relaxations with the learned potential PET-MAD and D3(BJ) (160 atoms): 41 s on 8 vCPUs (AMD EPYC).", "search for the step's paths with the learned potential PET-MAD and D3(BJ) (160 atoms): 1,060 s on 16 vCPUs (AMD EPYC).", "r²SCAN+rVV10 relaxation in our DFT code, with the learned potential PET-MAD choosing the steps, 4 runs (158 to 160 atoms): 120 to 346 s each on 16 vCPUs (AMD EPYC, Intel Xeon).", "r²SCAN+rVV10 single point in our DFT code, with a search for lower electronic states, 8 runs (158 to 160 atoms): 346 to 2,373 s each on 16 vCPUs (AMD EPYC, Intel Xeon).", "r²SCAN+rVV10 search for saddles and their ends in our DFT code, with the learned potential PET-MAD choosing the steps (160 atoms): 10,688 s on 16 vCPUs (Intel Xeon).", "r²SCAN+rVV10 relaxation of a molecule in our DFT code, with the learned potential PET-MAD choosing the steps (2 atoms): 40 s on 8 vCPUs (Intel Xeon).", "r²SCAN+rVV10 single point of a molecule in our DFT code, with a search for lower electronic states (2 atoms): 59 s on 8 vCPUs (Intel Xeon).", "rev-vdW-DF2 single point of a molecule in our DFT code, with a search for lower electronic states (2 atoms): 13 s on 8 vCPUs (AMD EPYC).", "RPBE single point of a molecule in our DFT code, with a search for lower electronic states (2 atoms): 110 s on 8 vCPUs (Intel Xeon).", "HSE06-D3(BJ) single point of a molecule in our DFT code, with a search for lower electronic states (2 atoms): 48 s on 8 vCPUs (Intel Xeon).", "rev-vdW-DF2 single point in our DFT code, with a search for lower electronic states (160 atoms): 370 s on 16 vCPUs (Intel Xeon).", "RPBE single point in our DFT code, with a search for lower electronic states (160 atoms): 219 s on 16 vCPUs (Intel Xeon).", "HSE06-D3(BJ) single point in our DFT code, with a search for lower electronic states (160 atoms): 36 s on one H100.", "rev-vdW-DF2 single points on 3 structures in our DFT code, with a search for lower electronic states (160 atoms): 1,499 s on 16 vCPUs (Intel Xeon).", "RPBE single points on 3 structures in our DFT code, with a search for lower electronic states (160 atoms): 652 s on 16 vCPUs (AMD EPYC).", "HSE06-D3(BJ) single points on 3 structures in our DFT code, with a search for lower electronic states (160 atoms): 127 s on one H100.", "r²SCAN+rVV10 force constants by finite differences in our DFT code, 4 runs (158 to 160 atoms): 1,183 to 3,558 s each on 16 vCPUs (AMD EPYC, Intel Xeon).", "r²SCAN+rVV10 force constants by finite differences in our DFT code (2 atoms): 215 s on 8 vCPUs (Intel Xeon).", "single points of a molecule or a capped cluster in HSE06-D3(BJ), ωB97M-V, r²SCAN+rVV10, in a triple-zeta basis, in our DFT code, 5 runs (2 to 23 atoms): 15 to 172 s each on 8 vCPUs (Intel Xeon)."]}